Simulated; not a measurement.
{"formula": "RbNaFe2I8", "space_group": "P-3", "property": "electric field gradients and quadrupole couplings", "method": {"name": "r²SCAN+U+rVV10 (U = 2.5 eV on Fe)", "program": "dft", "known_error": "In our tests on 74 crystals, none a known magnet or with a U, 83 quadrupole couplings lay typically 10% from the measured ones, but small ones can be far off, and in four salts with nearly degenerate d orbitals Fe's Mössbauer splittings were mostly 1.6 to 3 times too large."}, "notes": ["The gradients are for atoms at rest. Vzz is the tensor's principal value of largest size. A coupling is the size of eQVzz/h, for the isotope's tabulated quadrupole moment Q (Stone, IAEA, INDC(NDS)-0833, 2021). A site's number counts its element's sites in the structure's order.", "Spin–orbit coupling is left out, which can move the gradients at and beside I. In our tests it moved some heavy elements' by next to nothing, and Bi's in Bi₂Se₃ by over half.", "The remaining notes are on the crystal's structure and ground state.", "In our tests on five chlorides and bromides, the gap in r²SCAN with a U was up to 1.5 eV too narrow.", "With spin–orbit coupling a gap in r²SCAN+U+rVV10 is usually too narrow, so it needn't be nearer the real one than the gap without.", "r²SCAN+U+rVV10 can choose the wrong magnetic order, or give one to a crystal that really has none."], "caution": "Some of these results are doubtful; see the notes after them.", "structure": {"cell": {"a": 7.294, "c": 10.519}, "sites": [["Rb", "1a", 0, 0, 0], ["Na", "1b", 0, 0, 0.5], ["Fe", "2d", "1/3", "2/3", 0.2449], ["I", "2d", "1/3", "2/3", 0.0024], ["I", "6g", -0.0067, 0.3371, 0.3179]], "relaxed_in": "r²SCAN+U+rVV10 (U = 2.5 eV on Fe)", "starting_structure": "a calculated one from the Alexandria database"}, "values": {"sites": {"Rb": {"Vzz_1e21_V_per_m2": -0.074, "asymmetry": 0.87, "isotope": "87Rb", "quadrupole_coupling_size_MHz": 0.24, "highest_NQR_line_MHz": 0.134}, "Na": {"Vzz_1e21_V_per_m2": -0.093, "asymmetry": 0.1, "isotope": "23Na", "quadrupole_coupling_size_MHz": 0.234, "highest_NQR_line_MHz": 0.117}, "Fe": {"Vzz_1e21_V_per_m2": -0.24, "asymmetry": 0.4}, "I1": {"Vzz_1e21_V_per_m2": 30.6, "asymmetry": 0.02, "Vzz_axis": "along c (towards a neighbouring Fe)", "isotope": "127I", "quadrupole_coupling_size_MHz": 509, "highest_NQR_line_MHz": 153}, "I2": {"Vzz_1e21_V_per_m2": 31.5, "asymmetry": 0.05, "Vzz_axis": "towards a neighbouring Fe", "isotope": "127I", "quadrupole_coupling_size_MHz": 524, "highest_NQR_line_MHz": 157}}}, "ground_state": {"method": "r²SCAN+U+rVV10", "program": "dft", "energy_above_hull_meV_per_atom": 61, "magnetic_order": "antiferromagnetic"}, "notes_on_the_results": {"notes": ["By Löwdin's projections, I1's p orbital along the axis of Vzz holds 1.66 electrons, and the two across it 1.89 each on average; I2's p orbital along the axis of Vzz holds 1.68 electrons, and the two across it 1.90 each on average. These counts move charge from anions to cations, so they compare only between sites with like neighbours, and to about 0.03 electron. In our tests such counts followed large changes of a gradient, but not always those of about 10%.", "The gradients are those of the magnetic state, whose order, uneven filling of the orbitals or slight distortion can give a site a gradient or an asymmetry that the structure's symmetry forbids. Where it makes a site's atoms differ, the largest is given. Vzz runs from +30.5 to +31.5 at I2. An NQR line leaves out the hyperfine field of that order, which would split it.", "Where the asymmetry is near 1, Vzz's sign and axis say little.", "The remaining notes are on the crystal's structure and ground state.", "In its magnetic order, a distortion shifts atoms by up to 0.01 Å, which is averaged out in the structure that is given.", "The ground state's band edges weren't searched for again with spin–orbit coupling, so its gap with that may be too wide."]}, "run_times": {"this_property": ["r²SCAN+U+rVV10 single point with electric field gradients (24 atoms, 48 k-points, spin-polarised): 1.7 min on 16 vCPUs (AMD EPYC).", "r²SCAN+U+rVV10 single point (24 atoms, 48 k-points, spin-polarised): 4.0 min on 16 vCPUs (Intel Xeon).", "Together these used 92 vCPU-minutes."]}}